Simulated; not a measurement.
{"formula": "LiTl2CrF6", "space_group": "Fm-3m", "property": "relaxed structure and formation energy", "method": {"name": "r²SCAN+U (U = 1 eV on Cr)", "program": "our DFT code", "known_error": "On oxides and halides with a U in our tests, it missed measured formation enthalpies by 0.03 eV per atom and volumes by 1% on average. Its competing phases and elements may have used any of our builds. Put on one zero, their energies agreed within 0.13 meV per atom in nine of ten, but about one magnetic run in fifty ended in another state."}, "notes": ["A learned potential took the relaxation's first steps, and DFT finished it. No distortion of lower symmetry was looked for, except any that an order of spins or orbitals brings, so the crystal may be unstable against one.", "The values with spin–orbit coupling rest on a further run, with no atom moved and the spins started along c. All the others leave it out. In our tests on six compounds, our DFT code and VASP differed by 0.01 eV per atom on average in the coupling's effect on the formation energy.", "The hull is built from a list of measured and predicted phases of these elements, in the same method. Most of those were relaxed by a learned potential and then loosely by DFT, which in a few left the potential's cell as it was.", "The energies of the metals with a U, and of O₂, F₂ and Cl₂, each have a shift that is fitted to measured formation enthalpies.", "In our tests on fluorides of Cr and Co, the method favoured the metal's higher valence by about 0.2 eV per metal atom, which bears on the energy above the hull.", "The formation energy is relative to bcc Li, hcp Tl, Cr's fitted energy and F₂'s fitted energy.", "Our list of phases has no other structure of this formula, so none was compared.", "In our tests on five chlorides and bromides, the gap in r²SCAN with a U was up to 1.5 eV too narrow. We have tested no fluoride, whose gap may be several eV too narrow.", "r²SCAN+U can choose the wrong magnetic order, or give one to a crystal that really has none."], "caution": "Some of these results are doubtful; see the notes after them.", "values": {"formation_energy_eV_per_atom": -2.675, "energy_above_hull_meV_per_atom": 0, "band_gap_eV": 3.37, "gap_is_direct": true, "least_direct_gap_eV": 3.37, "density_g_per_cm3": 6.97, "volume_Å3_per_atom": 13.85, "magnetic_order": "ferromagnetic", "kind_of_order_is_decided_in_this_method": false, "net_moment_μB_per_formula_unit": 3.0, "formation_energy_with_spin_orbit_eV_per_atom": -2.635, "band_gap_with_spin_orbit_eV": 3.33, "dimensions_of_bonding": 3, "is_polar": false, "nearest_neighbours_Å": {"Cr–F": 1.93, "Li–F": 2.17, "Tl–F": 2.91}, "neighbours": {"Li": "6 F at 2.17 Å [LiF₆ octahedron]", "Tl": "12 F at 2.91 Å [TlF₁₂ cuboctahedron]", "Cr": "6 F at 1.93 Å [CrF₆ octahedron]", "F": "1 Cr at 1.93 Å, 1 Li at 2.17 Å and 4 Tl at 2.91 Å"}, "shortest_distances_of_other_pairs_Å": {"Li–Tl": 3.56, "Tl–Cr": 3.56}, "lowest_mixture_of_other_formulas": [{"formula": "Tl3CrF6", "space_group": "P2_1/c", "share_of_atoms": 0.667, "formation_energy_eV_per_atom": -2.423, "structure_is_by_analogy": true}, {"formula": "Li3CrF6", "space_group": "C2/c", "share_of_atoms": 0.333, "formation_energy_eV_per_atom": -3.155, "structure_is_from": "the Materials Project"}], "energy_above_that_mixture_meV_per_atom": -8}, "structure": {"cell": {"a": 8.214}, "sites": [["Li", "4a", 0, 0, 0], ["Tl", "8c", 0.25, 0.25, 0.25], ["Cr", "4b", 0.5, 0.5, 0.5], ["F", "24e", 0.2646, 0, 0]], "relaxed_in": "r²SCAN+U (U = 1 eV on Cr)", "before_relaxation": {"source": "a calculated one from the Open Quantum Materials Database", "space_group": "Fm-3m", "cell": {"a": 8.06}, "sites": [["Li", "4a", 0, 0, 0], ["Tl", "8c", 0.25, 0.25, 0.25], ["Cr", "4b", 0.5, 0.5, 0.5], ["F", "24e", 0.26, 0, 0]]}}, "notes_on_the_results": {"notes": ["Another state ties with parallel spins, which are shown by convention.", "The lowest orders that were compared lie within 1 meV per magnetic atom of each other, so in this method the crystal would order only below about 10 K, if at all, unless other pairs of spins couple more strongly.", "Through its 6 F, Li shares faces with 8 Tl, and corners with 6 Cr. Through its 12 F, Tl shares faces with 4 Li, 6 Tl and 4 Cr, and corners with 12 Tl. Through its 6 F, Cr shares faces with 8 Tl, and corners with 6 Li.", "The relaxed crystal is itself among the listed phases, one from OQMD.", "The magnetic order is undecided, since the lowest states are too close to rank with confidence.", "The gap depends on the order: in r²SCAN+U and on the same k-points, another state, with opposed spins and no net moment, has a gap that is 0.21 eV wider.", "Occupations of the d shells' natural orbitals, out of 1 for each spin, with U = 1 eV on Cr: Cr, majority 0.98 × 3, 0.24 × 2 and minority 0.19 × 2, 0.09 × 3.", "The band gap is direct, at X. Both edges of the gap belong to the majority spin."]}, "run_times": {"relaxation_and_ground_state": ["The learned potential PET-OMat, first guess at the structure, which DFT may not use (10 atoms): 10 s on 4 vCPUs (AMD EPYC).", "Our DFT code, r²SCAN+U single point, 4 runs (spin-polarised): from 7 s (10 atoms, 4×4×4 k-mesh) to 20 s (20 atoms, 32 k-points, light settings) on 4 vCPUs (Intel Xeon), summing to 46 s.", "Our DFT code, r²SCAN+U relaxation (10 atoms, 4×4×4 k-mesh, spin-polarised, 6 steps): 16 s on 4 vCPUs (Intel Xeon).", "Our DFT code, r²SCAN+U relaxation, 3 runs (spin-polarised, 2 steps): from 5 s (10 atoms, 7×7×7 k-mesh) to 15 s (20 atoms, 216 k-points) on 16 vCPUs (Intel Xeon), summing to 27 s.", "Our DFT code, r²SCAN+U single point (10 atoms, 4×4×4 k-mesh, light settings): 6 s on 4 vCPUs (Intel Xeon).", "Our DFT code, r²SCAN+U single point with band energies, 3 runs (10 atoms, spin-polarised): from 8 s (4×4×4 k-mesh, bands at 10 k-points) to 23 s (432 k-points, bands at 16 k-points) on 4 vCPUs (Intel Xeon), summing to 46 s.", "Our DFT code, r²SCAN+U+SOC single point with band energies (10 atoms, 4×4×4 k-mesh, bands at 10 k-points): 16 s on 4 vCPUs (Intel Xeon).", "Together these used 17 vCPU-minutes."]}}